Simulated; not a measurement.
{"subject": "A step of wet etching: the Si–Si bond of SiH₂(NH₂)–SiH₃, attacked in water by HO₂⁻, as an oxidant, with 3 further water molecules", "context": "The cluster is a free molecule that stands for one site of silicon-rich nitride, with no lattice to hold it. The etchant is met in the SC-1 clean. Clusters and etchants are crossed systematically, so this needn't be a workable etch, and one step's rate isn't a film's etch rate.", "cluster_smiles": "N[SiH2:1][SiH3:2]", "etchant_smiles": "[O-:3][OH:4]", "numbered_atoms": "1 is the centre, 2 leaves it, and 3 or an atom like it attacks, and parts from 4. Protons on N, O, S and halogens are free to move, so the names are of the starting forms.", "total_charge": -1, "method": {"search": "A learned potential (OrbMol-v2), with a correction for the solvent that we fitted to DFT, searched at random for the complexes, intermediates and saddles, with protons passing directly or by way of the other molecules. It kept only paths on which the named etchant breaks the named bond, though a water may bind the centre too, and which leave the cluster's other bonds whole. So an attack by another of the molecules, on another bond or on a capping group may be faster. Most of that search ran on a quicker network that we taught to copy the potential, which then refined the lowest. All structures are closed shells, so no path by way of radicals, or of the solid's own electrons and holes, was searched.", "structures_and_vibrations": "B3LYP-D4 in PySCF, in a C-PCM continuum of water with SMD's radii (but at least 2 Å for metals), then converged the lowest candidates, followed each saddle downhill to both its ends by relaxations in short steps, and gave the vibrations, by differences of its forces. Its basis is def2-SVP on H to F, and def2-TZVP on heavier atoms without the main groups' f functions, with diffuse functions on N, chalcogens and halogens. Every structure, vibration and energy here is from DFT or beyond. ", "energies": "Final energies are single points by PySCF, in the def2-TZVPD basis with density fitting, in SMD's continuum of water at 25 °C, with SMD18's radii for Br and I and at least 2 Å for each metal. Elements past Kr have def2's scalar-relativistic core potentials, and there is no other relativity, no spin–orbit coupling and no counterpoise correction. The second continuum is C-PCM, with 1.2 times the van der Waals radii (1.32 Å for H, and at least 2.4 Å for metals) and no surface tensions. The values in a vacuum are on the same structures. There most ions with two or more negative charges don't bind their last electrons, which only the basis holds in. CCSD(T) is a composite estimate of its basis limit in a vacuum, with ωB97M-V's solvation energy added: Hartree–Fock in quadruple zeta, MP2's correlation extrapolated from triple and quadruple zeta (both by PySCF), and Psi4's DLPNO-CCSD(T) less its local MP2 in triple zeta, with its normal cut-offs, but for a tight one on pairs and looser ones on triples. The bases are jun-cc-pV(n+d)Z for H, B to F and Al to Cl, cc-pwCVnZ for the d block, and aug-cc-pwCVnZ less its highest diffuse shell for the heavier p block, with core potentials from Cu on. The d block's outer cores and the heavier p block's d shells are correlated, and other cores are frozen. On 14 small reactions of ours, the local approximation was 0.014 eV (0.6% of their mean size) from canonical CCSD(T) on average, and at most 0.04 eV (3%), and bound every complex a little too weakly.", "charges_and_bond_orders": "Charges, Wiberg's bond orders (both in intrinsic atomic orbitals) and frontier levels are ωB97M-V's in SMD. Atoms are numbered by their lines in that point's own structure, and angles are in degrees.", "free_energies": "A free energy adds to each method's energy the zero-point and thermal terms of a rigid rotor and harmonic oscillator, with Grimme's free-rotor entropy for soft modes, at 1 mol/L. Each state is the lowest arrangement that was found for it, with no symmetry number or entropy of conformers, so values are for one bond. Changes of conformer and of hydrogen bonds, the moves of protons away from an intermediate's centre or within the reactants' and products' complexes, and a metal's uptake of water are all taken to be fast.", "barriers_and_rates": "The barrier is the largest rise in free energy along the path, from the separate reactants, their complex, or any intermediate that is reached before that rise's top. B3LYP-D4, with estimated thermal terms, judges which minima off the path are so reached. But where such a minimum seemed deep enough to raise the barrier, and its way in lay within about 30 kJ/mol of that top, ωB97M-V at 25 °C settles it for all methods. Every method's barrier is along the path that is lowest by ωB97M-V, which needn't be its own lowest. Rates are Eyring's, with no tunnelling or recrossing. The continuum is that of pure water at 25 °C at every temperature, which is a rough stand-in for a hot or concentrated bath, and its own entropy is counted in the energy. Bringing molecules together costs a gas's entropy here, so a barrier from the separate reactants probably grows too fast with temperature, by roughly 15 kJ/mol in 100 K, and these rates give no reliable activation energy."}, "known_errors": "These calculations missed their check against measurements, in every method. On 31 measured rates of molecules in water, ωB97M-V's barriers are 13 kJ/mol (17%) off on average, which is over a hundredfold in rate. It orders 49 of 53 clearly different pairs of molecules' rates rightly, but its differences are about as far off as the measured ones are large. Against 19 etch rates of Si, Ge and their compounds, each taken as one site's barrier, it's 27 kJ/mol (30%) off, and orders only 16 of 21 clear pairs rightly, so it doesn't predict selectivities. Its 22 activation energies are 30 kJ/mol (51%) too low on average. No molecule tested an oxidation, fluoride's attack on Si, or any bond of Si or Ge but Si–O, and nothing tested HfO₂, ZrO₂, a low-k film or any III–V compound but AlN. For Si–Si and Si–H bonds, ωB97M-V's barriers are 4 kJ/mol (5%) off on average against five etch rates of silicon, in baths with no oxidant. In our oxidations by peroxides, ωB97M-V is on average 14 kJ/mol (about 12% of the barrier) above CCSD(T) at 100 highest saddles whose O–O is over 1.7 Å, by up to 49, but on average level with it at 292 shorter ones. So a barrier with a long O–O is probably too high, and its choice between two mechanisms with unlike O–O lengths is unreliable. The products' complex is the lowest oxidised form that was found, which may lie further steps beyond the last saddle. In our own tests, three new searches in place of the one, with an earlier and less thorough way of following them up, moved 102 barriers by 4 kJ/mol (6%) on average, 13 of them by over 10, and by at most 26. Converging and vibrating the structures again in a triple-zeta basis on every atom moved 21 smaller cases' barriers by 1.2 kJ/mol (1.4%) on average, and by at most 4. The forces leave out the grid's response. Adding it, on a finer grid, moved 34 structures' free energies by 0.3 kJ/mol on average (0.4% of a typical barrier), and by at most 3.", "separate_reactants": {"about": "The zero of every level is the cluster alone at 1 mol/L, and the etchant together with its waters at 1 mol/L, each in the continuum. The etchant's waters are arranged as in a further search, for forms with fewer hydrogen bonds, whose softer vibrations lower the free energy. ", "cluster": {"centre": "Si2", "centre's_charge": 0.8, "centre's_neighbours": [{"atoms": "Si2–Si3", "group": "SiH₃, which leaves", "length_ang": 2.358, "bond_order": 0.95, "charge": 0.33}, {"atoms": "Si2–N1", "group": "NH₂", "length_ang": 1.734, "bond_order": 0.85, "charge": -1.04, "hydrogen_bonds_accepted": 0, "angle_from_the_leaving_atom": 115}, {"atoms": "Si2–H6", "group": "H", "length_ang": 1.487, "bond_order": 0.93, "charge": -0.16, "angle_from_the_leaving_atom": 108}, {"atoms": "Si2–H7", "group": "H", "length_ang": 1.488, "bond_order": 0.93, "charge": -0.16, "angle_from_the_leaving_atom": 108}], "highest_filled_eV": -9.054, "lowest_empty_eV": 1.137}, "etchant_with_its_waters": {"molecules": "HO₂⁻ + 3 H₂O", "highest_filled_eV": -8.871, "imaginary_modes_counted_as_real_per_cm": ["54i"]}}, "mechanism": "oxidation in several steps", "lowest_path_found": [{"point": "the reactants' complex", "molecules": "Si₂H₇N + HO₂⁻ + 3 H₂O", "free_energy_at_25_C_kJ_per_mol": {"ωB97M-V": 29.1, "PBE0-D3(BJ)": 25.3, "r²SCAN-D4": 25.2, "LC-ωPBE-D3(BJ)": 29.4, "CCSD(T)": 29.9, "ωB97M-V in C-PCM": 34.9}, "energy_without_thermal_terms_by_ωB97M-V_kJ_per_mol": -32.7, "centre": "Si2", "centre's_charge": 0.77, "centre's_neighbours": [{"atoms": "Si2–Si3", "group": "SiH₃, which leaves", "length_ang": 2.348, "bond_order": 0.99, "charge": 0.36}, {"atoms": "Si2–N1", "group": "NH₂", "length_ang": 1.743, "bond_order": 0.83, "charge": -1.0, "hydrogen_bonds_accepted": 1, "angle_from_the_leaving_atom": 109}, {"atoms": "Si2–H11", "group": "H", "length_ang": 1.493, "bond_order": 0.9, "charge": -0.17, "angle_from_the_leaving_atom": 109}, {"atoms": "Si2–H12", "group": "H", "length_ang": 1.486, "bond_order": 0.94, "charge": -0.15, "angle_from_the_leaving_atom": 110}], "imaginary_modes_counted_as_real_per_cm": ["19i"]}, {"point": "saddle 1", "what": "Between the two ends of its descents, Si3–O4 forms.", "unstable_mode_per_cm": "53i", "that_mode_mostly_changes": ["Si3–O4"], "free_energy_at_25_C_kJ_per_mol": {"ωB97M-V": 43.4, "PBE0-D3(BJ)": 43.6, "r²SCAN-D4": 39.6, "LC-ωPBE-D3(BJ)": 48.3, "CCSD(T)": 48.7, "ωB97M-V in C-PCM": 38.2}, "energy_without_thermal_terms_by_ωB97M-V_kJ_per_mol": -27.7, "centre": "Si2", "centre's_charge": 0.74, "centre's_neighbours": [{"atoms": "Si2–Si3", "group": "SiH₃(O), which leaves", "length_ang": 2.345, "bond_order": 0.97, "charge": 0.41}, {"atoms": "Si2–N1", "group": "NH₂", "length_ang": 1.758, "bond_order": 0.8, "charge": -1.0, "hydrogen_bonds_accepted": 1, "angle_from_the_leaving_atom": 113}, {"atoms": "Si2–H11", "group": "H", "length_ang": 1.49, "bond_order": 0.94, "charge": -0.16, "angle_from_the_leaving_atom": 109}, {"atoms": "Si2–H12", "group": "H", "length_ang": 1.495, "bond_order": 0.91, "charge": -0.17, "angle_from_the_leaving_atom": 111}], "other_changing_bonds": [{"atoms": "Si3–O4", "length_ang": 2.292, "bond_order": 0.17}]}, {"point": "intermediate 1", "what": "an intermediate with the bond whole", "molecules": "Si₂H₈NO₂⁻ + 3 H₂O", "free_energy_at_25_C_kJ_per_mol": {"ωB97M-V": 32.7, "PBE0-D3(BJ)": 33.6, "r²SCAN-D4": 29.0, "LC-ωPBE-D3(BJ)": 39.9, "CCSD(T)": 37.0, "ωB97M-V in C-PCM": 26.1}, "energy_without_thermal_terms_by_ωB97M-V_kJ_per_mol": -44.6, "centre": "Si2", "centre's_charge": 0.71, "centre's_neighbours": [{"atoms": "Si2–Si3", "group": "SiH₃(O), which leaves", "length_ang": 2.345, "bond_order": 0.96, "charge": 0.47}, {"atoms": "Si2–N1", "group": "NH₂", "length_ang": 1.76, "bond_order": 0.79, "charge": -1.01, "hydrogen_bonds_accepted": 1, "angle_from_the_leaving_atom": 112}, {"atoms": "Si2–H11", "group": "H", "length_ang": 1.498, "bond_order": 0.91, "charge": -0.18, "angle_from_the_leaving_atom": 110}, {"atoms": "Si2–H12", "group": "H", "length_ang": 1.492, "bond_order": 0.94, "charge": -0.16, "angle_from_the_leaving_atom": 111}]}, {"point": "saddle 2", "what": "Between the two ends of its descents, Si2–O4 forms and Si3–O4 breaks.", "unstable_mode_per_cm": "58i", "that_mode_mostly_changes": ["Si3–O4"], "free_energy_at_25_C_kJ_per_mol": {"ωB97M-V": 52.4, "PBE0-D3(BJ)": 53.7, "r²SCAN-D4": 51.1, "LC-ωPBE-D3(BJ)": 59.3, "CCSD(T)": 58.0, "ωB97M-V in C-PCM": 50.3}, "energy_without_thermal_terms_by_ωB97M-V_kJ_per_mol": -21.2, "centre": "Si2", "centre's_charge": 0.75, "centre's_neighbours": [{"atoms": "Si2–Si3", "group": "SiH₃(O), which leaves", "length_ang": 2.341, "bond_order": 0.96, "charge": 0.42}, {"atoms": "Si2–N1", "group": "NH₂", "length_ang": 1.758, "bond_order": 0.81, "charge": -1.0, "hydrogen_bonds_accepted": 1, "angle_from_the_leaving_atom": 114}, {"atoms": "Si2–O4", "group": "O(O)(Si)", "length_ang": 2.986, "bond_order": 0.04, "charge": -0.59, "hydrogen_bonds_accepted": 1, "angle_from_the_leaving_atom": 49}, {"atoms": "Si2–H11", "group": "H", "length_ang": 1.493, "bond_order": 0.92, "charge": -0.17, "angle_from_the_leaving_atom": 113}, {"atoms": "Si2–H12", "group": "H", "length_ang": 1.488, "bond_order": 0.92, "charge": -0.17, "angle_from_the_leaving_atom": 110}], "other_changing_bonds": [{"atoms": "Si3–O4", "length_ang": 2.266, "bond_order": 0.18}]}, {"point": "intermediate 2", "what": "an adduct", "molecules": "Si₂H₈NO₂⁻ + 3 H₂O", "free_energy_at_25_C_kJ_per_mol": {"ωB97M-V": 20.3, "PBE0-D3(BJ)": 21.8, "r²SCAN-D4": 12.6, "LC-ωPBE-D3(BJ)": 31.5, "CCSD(T)": 24.6, "ωB97M-V in C-PCM": 16.5}, "energy_without_thermal_terms_by_ωB97M-V_kJ_per_mol": -62.9, "centre": "Si2", "centre's_charge": 0.89, "centre's_neighbours": [{"atoms": "Si2–Si3", "group": "SiH₃, which leaves", "length_ang": 2.377, "bond_order": 0.89, "charge": 0.27}, {"atoms": "Si2–N1", "group": "NH₂", "length_ang": 1.775, "bond_order": 0.75, "charge": -0.98, "hydrogen_bonds_accepted": 1, "angle_from_the_leaving_atom": 122}, {"atoms": "Si2–O4", "group": "O(O)", "length_ang": 1.867, "bond_order": 0.41, "charge": -0.58, "hydrogen_bonds_accepted": 1, "angle_from_the_leaving_atom": 85}, {"atoms": "Si2–H11", "group": "H", "length_ang": 1.568, "bond_order": 0.74, "charge": -0.31, "angle_from_the_leaving_atom": 87}, {"atoms": "Si2–H12", "group": "H", "length_ang": 1.503, "bond_order": 0.86, "charge": -0.22, "angle_from_the_leaving_atom": 118}]}, {"point": "saddle 3", "what": "Between the two ends of its descents, Si3–O4 forms, Si2–Si3 breaks and O4–O5 breaks.", "unstable_mode_per_cm": "510i", "that_mode_mostly_changes": ["O4–O5", "Si3–O4"], "free_energy_at_25_C_kJ_per_mol": {"ωB97M-V": 49.8, "PBE0-D3(BJ)": 41.2, "r²SCAN-D4": 9.1, "LC-ωPBE-D3(BJ)": 78.1, "CCSD(T)": 41.5, "ωB97M-V in C-PCM": 42.7}, "energy_without_thermal_terms_by_ωB97M-V_kJ_per_mol": -25.4, "centre": "Si2", "centre's_charge": 0.99, "centre's_neighbours": [{"atoms": "Si2–Si3", "group": "SiH₃, which leaves", "length_ang": 2.457, "bond_order": 0.7, "charge": 0.3}, {"atoms": "Si2–N1", "group": "NH₂", "length_ang": 1.766, "bond_order": 0.74, "charge": -0.99, "hydrogen_bonds_accepted": 1, "angle_from_the_leaving_atom": 128}, {"atoms": "Si2–O4", "group": "O(O)", "length_ang": 1.763, "bond_order": 0.52, "charge": -0.59, "hydrogen_bonds_accepted": 1, "angle_from_the_leaving_atom": 73}, {"atoms": "Si2–H11", "group": "H", "length_ang": 1.499, "bond_order": 0.86, "charge": -0.22, "angle_from_the_leaving_atom": 115}, {"atoms": "Si2–H12", "group": "H", "length_ang": 1.543, "bond_order": 0.75, "charge": -0.27, "angle_from_the_leaving_atom": 84}], "other_changing_bonds": [{"atoms": "Si3–O4", "length_ang": 2.563, "bond_order": 0.18}, {"atoms": "O4–O5", "length_ang": 1.659, "bond_order": 0.77}]}, {"point": "the products' complex", "molecules": "SiH₅NO + SiH₃O⁻ + 3 H₂O", "free_energy_at_25_C_kJ_per_mol": {"ωB97M-V": -517.7, "PBE0-D3(BJ)": -497.2, "r²SCAN-D4": -513.2, "LC-ωPBE-D3(BJ)": -503.3, "CCSD(T)": -525.0, "ωB97M-V in C-PCM": -523.2}, "energy_without_thermal_terms_by_ωB97M-V_kJ_per_mol": -593.3, "centre": "Si2", "centre's_charge": 1.32, "centre's_neighbours": [{"atoms": "Si2–Si3", "group": "SiH₃(O), which leaves", "length_ang": 4.628, "bond_order": 0, "charge": 1.01}, {"atoms": "Si2–N1", "group": "NH₂", "length_ang": 1.734, "bond_order": 0.79, "charge": -1.03, "hydrogen_bonds_accepted": 1}, {"atoms": "Si2–O4", "group": "OH", "length_ang": 1.641, "bond_order": 0.79, "charge": -0.93, "hydrogen_bonds_accepted": 1}, {"atoms": "Si2–H11", "group": "H", "length_ang": 1.485, "bond_order": 0.88, "charge": -0.21}, {"atoms": "Si2–H12", "group": "H", "length_ang": 1.485, "bond_order": 0.88, "charge": -0.21}]}], "barrier": {"at_25_C_kJ_per_mol": {"ωB97M-V": 52.4, "PBE0-D3(BJ)": 53.7, "r²SCAN-D4": 51.1, "LC-ωPBE-D3(BJ)": 78.1, "CCSD(T)": 58.0, "ωB97M-V in C-PCM": 50.3}, "range_over_the_methods_kJ_per_mol": 27.8, "that_range_as_percent_of_ωB97M-V's_barrier": 53, "by_ωB97M-V_it_runs": "from the separate reactants to saddle 2", "its_parts_by_ωB97M-V_kJ_per_mol": {"energy_in_a_vacuum": -78.4, "the_continuum": 57.2, "zero_point_energy": 15.3, "thermal_enthalpy": -5.3, "minus_T_times_entropy": 63.7}, "the_same_rise_by_the_structures'_B3LYP-D4_kJ_per_mol": 61.3}, "rates": [{"celsius": 25, "barrier_by_ωB97M-V_kJ_per_mol": 52.4, "log10_of_the_rate_per_second_with_1_mol_per_L_of_etchant": {"ωB97M-V": 3.6, "PBE0-D3(BJ)": 3.4, "r²SCAN-D4": 3.8, "LC-ωPBE-D3(BJ)": -0.9, "CCSD(T)": 2.6, "ωB97M-V in C-PCM": 4.0}, "log10_of_the_dilute_rate_constant_from_the_separate_reactants_by_ωB97M-V_L_per_mol_s": 3.6}, {"celsius": 80, "barrier_by_ωB97M-V_kJ_per_mol": 63.7, "log10_of_the_rate_per_second_with_1_mol_per_L_of_etchant": {"ωB97M-V": 3.4, "PBE0-D3(BJ)": 3.2, "r²SCAN-D4": 3.6, "LC-ωPBE-D3(BJ)": -0.4, "CCSD(T)": 2.6, "ωB97M-V in C-PCM": 3.8}}], "another_path": {"mechanism": "oxidation in several steps", "points": ["the reactants' complex", {"point": "saddle 4", "what": "Between the two ends of its descents, Si2–O6 forms and H18 moves from O6 to O7.", "unstable_mode_per_cm": "776i", "that_mode_mostly_changes": ["O7–H18", "O6–H18"], "free_energy_at_25_C_kJ_per_mol": {"ωB97M-V": 60.2, "PBE0-D3(BJ)": 56.5, "r²SCAN-D4": 49.9, "LC-ωPBE-D3(BJ)": 63.6, "CCSD(T)": 68.3, "ωB97M-V in C-PCM": 52.9}, "energy_without_thermal_terms_by_ωB97M-V_kJ_per_mol": -10.9, "centre": "Si2", "centre's_charge": 0.81, "centre's_neighbours": [{"atoms": "Si2–Si3", "group": "SiH₃, which leaves", "length_ang": 2.348, "bond_order": 0.95, "charge": 0.34}, {"atoms": "Si2–N1", "group": "NH₂", "length_ang": 1.768, "bond_order": 0.78, "charge": -0.97, "hydrogen_bonds_accepted": 1, "angle_from_the_leaving_atom": 121}, {"atoms": "Si2–O6", "group": "OH₂", "length_ang": 2.218, "bond_order": 0.22, "charge": -0.85, "hydrogen_bonds_accepted": 0, "angle_from_the_leaving_atom": 81}, {"atoms": "Si2–H11", "group": "H", "length_ang": 1.529, "bond_order": 0.83, "charge": -0.25, "angle_from_the_leaving_atom": 101}, {"atoms": "Si2–H12", "group": "H", "length_ang": 1.485, "bond_order": 0.9, "charge": -0.18, "angle_from_the_leaving_atom": 115}], "other_changing_bonds": [{"atoms": "O6–H18", "length_ang": 1.199, "bond_order": 0.44}, {"atoms": "O7–H18", "length_ang": 1.226, "bond_order": 0.42}]}, {"point": "intermediate 3", "what": "an adduct", "molecules": "Si₂H₈NO⁻ + H₂O₂ + 2 H₂O", "free_energy_at_25_C_kJ_per_mol": {"ωB97M-V": 33.7, "PBE0-D3(BJ)": 32.1, "r²SCAN-D4": 31.7, "LC-ωPBE-D3(BJ)": 42.4, "CCSD(T)": 38.3, "ωB97M-V in C-PCM": 24.8}, "energy_without_thermal_terms_by_ωB97M-V_kJ_per_mol": -38.0, "centre": "Si2", "centre's_charge": 0.99, "centre's_neighbours": [{"atoms": "Si2–Si3", "group": "SiH₃, which leaves", "length_ang": 2.507, "bond_order": 0.76, "charge": 0.13}, {"atoms": "Si2–N1", "group": "NH₂", "length_ang": 1.776, "bond_order": 0.73, "charge": -0.98, "hydrogen_bonds_accepted": 1, "angle_from_the_leaving_atom": 92}, {"atoms": "Si2–O6", "group": "OH", "length_ang": 1.819, "bond_order": 0.45, "charge": -0.93, "hydrogen_bonds_accepted": 1, "angle_from_the_leaving_atom": 178}, {"atoms": "Si2–H11", "group": "H", "length_ang": 1.505, "bond_order": 0.84, "charge": -0.24, "angle_from_the_leaving_atom": 87}, {"atoms": "Si2–H12", "group": "H", "length_ang": 1.504, "bond_order": 0.84, "charge": -0.23, "angle_from_the_leaving_atom": 89}]}, {"point": "saddle 5", "what": "Between the two ends of its descents, H16 moves from O4 to N1.", "unstable_mode_per_cm": "598i", "that_mode_mostly_changes": ["N1–H16", "O4–H16"], "free_energy_at_25_C_kJ_per_mol": {"ωB97M-V": 46.3, "PBE0-D3(BJ)": 44.2, "r²SCAN-D4": 39.8, "LC-ωPBE-D3(BJ)": 48.5, "CCSD(T)": 53.7, "ωB97M-V in C-PCM": 43.4}, "energy_without_thermal_terms_by_ωB97M-V_kJ_per_mol": -25.4, "centre": "Si2", "centre's_charge": 0.84, "centre's_neighbours": [{"atoms": "Si2–Si3", "group": "SiH₃, which leaves", "length_ang": 2.366, "bond_order": 0.93, "charge": 0.3}, {"atoms": "Si2–N1", "group": "NH₂", "length_ang": 1.928, "bond_order": 0.54, "charge": -0.92, "hydrogen_bonds_accepted": 1, "angle_from_the_leaving_atom": 92}, {"atoms": "Si2–O6", "group": "OH", "length_ang": 1.873, "bond_order": 0.45, "charge": -0.93, "hydrogen_bonds_accepted": 1, "angle_from_the_leaving_atom": 85}, {"atoms": "Si2–H11", "group": "H", "length_ang": 1.497, "bond_order": 0.88, "charge": -0.21, "angle_from_the_leaving_atom": 126}, {"atoms": "Si2–H12", "group": "H", "length_ang": 1.499, "bond_order": 0.89, "charge": -0.2, "angle_from_the_leaving_atom": 118}], "other_changing_bonds": [{"atoms": "N1–H16", "length_ang": 1.37, "bond_order": 0.39}, {"atoms": "O4–H16", "length_ang": 1.156, "bond_order": 0.48}]}, {"point": "intermediate 4", "what": "an adduct", "molecules": "Si₂H₉NO + HO₂⁻ + 2 H₂O", "free_energy_at_25_C_kJ_per_mol": {"ωB97M-V": 11.9, "PBE0-D3(BJ)": 13.6, "r²SCAN-D4": 11.0, "LC-ωPBE-D3(BJ)": 13.5, "CCSD(T)": 17.4, "ωB97M-V in C-PCM": 22.6}, "energy_without_thermal_terms_by_ωB97M-V_kJ_per_mol": -58.4, "centre": "Si2", "centre's_charge": 0.83, "centre's_neighbours": [{"atoms": "Si2–Si3", "group": "SiH₃, which leaves", "length_ang": 2.349, "bond_order": 0.96, "charge": 0.33}, {"atoms": "Si2–N1", "group": "NH₃", "length_ang": 2.307, "bond_order": 0.28, "charge": -0.79, "hydrogen_bonds_accepted": 0, "angle_from_the_leaving_atom": 83}, {"atoms": "Si2–O6", "group": "OH", "length_ang": 1.745, "bond_order": 0.58, "charge": -0.91, "hydrogen_bonds_accepted": 1, "angle_from_the_leaving_atom": 102}, {"atoms": "Si2–H11", "group": "H", "length_ang": 1.478, "bond_order": 0.92, "charge": -0.17, "angle_from_the_leaving_atom": 120}, {"atoms": "Si2–H12", "group": "H", "length_ang": 1.485, "bond_order": 0.9, "charge": -0.18, "angle_from_the_leaving_atom": 116}]}, {"point": "saddle 6", "what": "Between the two ends of its descents, Si2–O5 forms.", "unstable_mode_per_cm": "118i", "that_mode_mostly_changes": ["Si2–O5"], "free_energy_at_25_C_kJ_per_mol": {"ωB97M-V": 31.5, "PBE0-D3(BJ)": 36.5, "r²SCAN-D4": 28.1, "LC-ωPBE-D3(BJ)": 37.9, "CCSD(T)": 41.4, "ωB97M-V in C-PCM": 33.2}, "energy_without_thermal_terms_by_ωB97M-V_kJ_per_mol": -45.4, "centre": "Si2", "centre's_charge": 0.89, "centre's_neighbours": [{"atoms": "Si2–Si3", "group": "SiH₃, which leaves", "length_ang": 2.371, "bond_order": 0.9, "charge": 0.28}, {"atoms": "Si2–N1", "group": "NH₃", "length_ang": 2.174, "bond_order": 0.35, "charge": -0.77, "hydrogen_bonds_accepted": 0, "angle_from_the_leaving_atom": 85}, {"atoms": "Si2–O5", "group": "O(O)", "length_ang": 2.479, "bond_order": 0.14, "charge": -0.55, "hydrogen_bonds_accepted": 2, "angle_from_the_leaving_atom": 78}, {"atoms": "Si2–O6", "group": "OH", "length_ang": 1.755, "bond_order": 0.58, "charge": -0.96, "hydrogen_bonds_accepted": 0, "angle_from_the_leaving_atom": 99}, {"atoms": "Si2–H11", "group": "H", "length_ang": 1.511, "bond_order": 0.84, "charge": -0.25, "angle_from_the_leaving_atom": 103}, {"atoms": "Si2–H12", "group": "H", "length_ang": 1.499, "bond_order": 0.81, "charge": -0.23, "angle_from_the_leaving_atom": 150}]}, {"point": "intermediate 5", "what": "an adduct", "molecules": "Si₂H₁₀NO₃⁻ + 2 H₂O", "free_energy_at_25_C_kJ_per_mol": {"ωB97M-V": 4.6, "PBE0-D3(BJ)": 8.8, "r²SCAN-D4": -1.5, "LC-ωPBE-D3(BJ)": 13.2, "CCSD(T)": 10.5, "ωB97M-V in C-PCM": 2.1}, "energy_without_thermal_terms_by_ωB97M-V_kJ_per_mol": -80.1, "centre": "Si2", "centre's_charge": 0.96, "centre's_neighbours": [{"atoms": "Si2–Si3", "group": "SiH₃, which leaves", "length_ang": 2.427, "bond_order": 0.82, "charge": 0.2}, {"atoms": "Si2–N1", "group": "NH₃", "length_ang": 2.058, "bond_order": 0.36, "charge": -0.75, "hydrogen_bonds_accepted": 0, "angle_from_the_leaving_atom": 176}, {"atoms": "Si2–O5", "group": "O(O)", "length_ang": 1.889, "bond_order": 0.42, "charge": -0.54, "hydrogen_bonds_accepted": 1, "angle_from_the_leaving_atom": 94}, {"atoms": "Si2–O6", "group": "OH", "length_ang": 1.775, "bond_order": 0.52, "charge": -0.91, "hydrogen_bonds_accepted": 1, "angle_from_the_leaving_atom": 98}, {"atoms": "Si2–H11", "group": "H", "length_ang": 1.531, "bond_order": 0.78, "charge": -0.29, "angle_from_the_leaving_atom": 93}, {"atoms": "Si2–H12", "group": "H", "length_ang": 1.56, "bond_order": 0.72, "charge": -0.29, "angle_from_the_leaving_atom": 91}]}, {"point": "saddle 7", "what": "Between the two ends of its descents, Si3–O5 forms, Si2–Si3 breaks, O4–O5 breaks and H22 moves from O8 to O4.", "unstable_mode_per_cm": "478i", "that_mode_mostly_changes": ["O4–O5", "Si3–O5"], "free_energy_at_25_C_kJ_per_mol": {"ωB97M-V": 24.1, "PBE0-D3(BJ)": 20.6, "r²SCAN-D4": -13.3, "LC-ωPBE-D3(BJ)": 50.5, "CCSD(T)": 17.6, "ωB97M-V in C-PCM": 18.1}, "energy_without_thermal_terms_by_ωB97M-V_kJ_per_mol": -53.2, "centre": "Si2", "centre's_charge": 1.01, "centre's_neighbours": [{"atoms": "Si2–Si3", "group": "SiH₃, which leaves", "length_ang": 2.496, "bond_order": 0.66, "charge": 0.26}, {"atoms": "Si2–N1", "group": "NH₃", "length_ang": 2.089, "bond_order": 0.35, "charge": -0.76, "hydrogen_bonds_accepted": 0, "angle_from_the_leaving_atom": 92}, {"atoms": "Si2–O5", "group": "O(O)", "length_ang": 1.786, "bond_order": 0.5, "charge": -0.58, "hydrogen_bonds_accepted": 1, "angle_from_the_leaving_atom": 71}, {"atoms": "Si2–O6", "group": "OH", "length_ang": 1.763, "bond_order": 0.54, "charge": -0.93, "hydrogen_bonds_accepted": 1, "angle_from_the_leaving_atom": 166}, {"atoms": "Si2–H11", "group": "H", "length_ang": 1.541, "bond_order": 0.78, "charge": -0.29, "angle_from_the_leaving_atom": 91}, {"atoms": "Si2–H12", "group": "H", "length_ang": 1.524, "bond_order": 0.78, "charge": -0.27, "angle_from_the_leaving_atom": 91}], "other_changing_bonds": [{"atoms": "Si3–O5", "length_ang": 2.549, "bond_order": 0.17}, {"atoms": "O4–O5", "length_ang": 1.648, "bond_order": 0.79}]}, "the products' complex"], "barrier_at_25_C_kJ_per_mol": {"ωB97M-V": 60.2, "PBE0-D3(BJ)": 56.5, "r²SCAN-D4": 49.9, "LC-ωPBE-D3(BJ)": 63.6, "CCSD(T)": 68.3, "ωB97M-V in C-PCM": 52.9}}, "other_minima": [{"point": "intermediate 6", "what": "an adduct", "molecules": "Si₂H₈NO₂⁻ + 3 H₂O", "free_energy_at_25_C_kJ_per_mol": {"ωB97M-V": 1.5, "PBE0-D3(BJ)": 5.0, "r²SCAN-D4": -5.3, "LC-ωPBE-D3(BJ)": 7.5, "CCSD(T)": 5.8, "ωB97M-V in C-PCM": 4.8}, "energy_without_thermal_terms_by_ωB97M-V_kJ_per_mol": -70.9, "centre": "Si2", "centre's_charge": 0.82, "centre's_neighbours": [{"atoms": "Si2–Si3", "group": "SiH₃, which leaves", "length_ang": 2.353, "bond_order": 0.94, "charge": 0.33}, {"atoms": "Si2–N1", "group": "NH₃", "length_ang": 2.269, "bond_order": 0.29, "charge": -0.79, "hydrogen_bonds_accepted": 0, "angle_from_the_leaving_atom": 84}, {"atoms": "Si2–O4", "group": "O(O)", "length_ang": 1.741, "bond_order": 0.58, "charge": -0.6, "hydrogen_bonds_accepted": 1, "angle_from_the_leaving_atom": 94}, {"atoms": "Si2–H11", "group": "H", "length_ang": 1.485, "bond_order": 0.9, "charge": -0.19, "angle_from_the_leaving_atom": 119}, {"atoms": "Si2–H12", "group": "H", "length_ang": 1.485, "bond_order": 0.9, "charge": -0.18, "angle_from_the_leaving_atom": 120}]}], "ways_into_side_wells": [{"from": "intermediate 2", "to": "intermediate 6", "point": "saddle 8", "what": "Between the two ends of its descents, H9 moves from O7 to N1.", "unstable_mode_per_cm": "1034i", "that_mode_mostly_changes": ["N1–H9", "O7–H9"], "free_energy_at_25_C_kJ_per_mol": {"ωB97M-V": 36.7, "PBE0-D3(BJ)": 33.9, "r²SCAN-D4": 26.9, "LC-ωPBE-D3(BJ)": 40.0, "CCSD(T)": 44.8, "ωB97M-V in C-PCM": 34.4}, "energy_without_thermal_terms_by_ωB97M-V_kJ_per_mol": -33.8, "centre": "Si2", "centre's_charge": 0.83, "centre's_neighbours": [{"atoms": "Si2–Si3", "group": "SiH₃, which leaves", "length_ang": 2.37, "bond_order": 0.93, "charge": 0.29}, {"atoms": "Si2–N1", "group": "NH₂", "length_ang": 1.921, "bond_order": 0.53, "charge": -0.9, "hydrogen_bonds_accepted": 1, "angle_from_the_leaving_atom": 92}, {"atoms": "Si2–O4", "group": "O(O)", "length_ang": 1.865, "bond_order": 0.46, "charge": -0.61, "hydrogen_bonds_accepted": 0, "angle_from_the_leaving_atom": 91}, {"atoms": "Si2–H11", "group": "H", "length_ang": 1.492, "bond_order": 0.88, "charge": -0.21, "angle_from_the_leaving_atom": 119}, {"atoms": "Si2–H12", "group": "H", "length_ang": 1.5, "bond_order": 0.88, "charge": -0.2, "angle_from_the_leaving_atom": 122}], "other_changing_bonds": [{"atoms": "N1–H9", "length_ang": 1.32, "bond_order": 0.43}, {"atoms": "O7–H9", "length_ang": 1.2, "bond_order": 0.45}]}], "net_reaction": {"about": "That bond's reaction with the neutral reagent, between separate molecules in the continuum with no explicit water, each at 1 mol/L but for water, which is pure. The path's own products may differ from these, as by taking up water. Against eight measured equilibria, ωB97M-V's net reactions are 28 kJ/mol (109%) too favourable for the four in which HF replaces a borate's OH, and 6 (47%) off on average for the rest.", "smiles": "N[SiH2][SiH3] + OO >> N[SiH2]O[SiH3] + O", "free_energy_at_25_C_kJ_per_mol": {"ωB97M-V": -534.8, "PBE0-D3(BJ)": -506.9, "r²SCAN-D4": -521.4, "LC-ωPBE-D3(BJ)": -522.8, "CCSD(T)": -543.8, "ωB97M-V in C-PCM": -536.7}, "energy_without_thermal_terms_by_ωB97M-V_kJ_per_mol": -551.6}, "other_saddles_or_held_points": {"about": "These are the structures' own B3LYP-D4 energies, with no thermal terms, above the reactants' complex. None is on the paths above.", "list": [{"between": ["the products' complex", "intermediate 6"], "is_a_saddle": true, "energy_kJ_per_mol": 14.6, "changing_bonds_ang": ["Si–Si 2.49", "Si–O 2.41", "O–O 1.70"]}, {"between": ["the products' complex", "intermediate 1"], "is_a_saddle": true, "energy_kJ_per_mol": 28.6, "changing_bonds_ang": ["Si–Si 2.44", "Si–O 2.55", "O–O 1.65"]}]}, "starts_in_the_search": 8775, "series": ["Si–SiH₃, with H or NH₂ on the centre, in which what changes is the number of NH₂ groups on the centre", "SiH₂(NH₂)–SiH₃ with each etchant"], "structures_ang": {"the separate cluster": ["N -1.216 -0.726 1.292", "Si -0.247 0.574 0.681", "Si 0.958 0.098 -1.290", "H -2.019 -1.020 0.734", "H -0.733 -1.554 1.643", "H -1.149 1.726 0.414", "H 0.721 0.958 1.743", "H 0.033 -0.290 -2.392", "H 1.900 -1.036 -1.072", "H 1.752 1.271 -1.752"], "the reactants' complex": ["N 1.450 -0.276 1.448", "Si 1.242 -2.005 1.370", "Si -0.677 -2.489 0.106", "O -0.184 1.399 -1.007", "O 1.200 0.924 -1.089", "O -1.249 1.286 1.409", "O -1.409 0.287 -3.027", "O 0.034 3.998 -1.142", "H 2.304 0.059 1.898", "H 0.651 0.255 1.809", "H 1.118 -2.668 2.702", "H 2.450 -2.571 0.716", "H -0.494 -2.115 -1.320", "H -1.857 -1.754 0.637", "H -0.967 -3.947 0.175", "H -1.407 -0.663 -2.843", "H -0.834 1.289 0.491", "H -1.840 0.519 1.411", "H -0.929 0.701 -2.235", "H 1.338 0.484 -0.206", "H 0.106 4.300 -0.225", "H -0.049 2.989 -1.077"], "saddle 1": ["N 0.223 -2.073 -0.020", "Si 0.793 -1.214 1.405", "Si -0.696 0.432 2.161", "O -0.929 0.798 -0.090", "O -1.677 -0.244 -0.788", "O 2.213 -1.267 -2.290", "O 1.189 1.156 -1.547", "O -2.550 2.871 -0.224", "H 3.096 -1.301 -1.893", "H -0.179 -2.997 0.141", "H 2.079 -0.563 1.031", "H 1.103 -2.194 2.491", "H -0.285 1.853 1.985", "H -0.519 0.313 3.675", "H -2.150 0.138 2.052", "H -2.719 3.017 -1.165", "H -1.078 -1.030 -0.623", "H 1.856 -0.379 -2.033", "H 0.349 1.035 -0.983", "H 0.915 1.697 -2.303", "H -1.929 2.078 -0.192", "H 0.896 -2.125 -0.790"], "intermediate 1": ["N 0.925 -2.378 -0.441", "Si 1.016 -2.092 1.294", "Si -0.225 -0.218 1.960", "O -0.693 0.159 0.032", "O -1.431 -0.916 -0.618", "O 1.314 0.846 -1.592", "O -0.091 3.233 -2.158", "O -2.133 2.355 -0.426", "H 2.083 0.990 -1.021", "H 1.114 -3.330 -0.758", "H 2.429 -1.968 1.777", "H 0.483 -3.332 1.927", "H 0.332 1.166 1.821", "H 0.193 -0.391 3.452", "H -1.688 -0.406 2.199", "H -2.943 2.077 -0.879", "H -0.712 -1.602 -0.716", "H 0.586 0.558 -0.968", "H -0.868 3.022 -1.594", "H 0.491 2.452 -2.027", "H -1.637 1.507 -0.232", "H 1.455 -1.732 -1.029"], "saddle 2": ["N 1.645 -0.550 0.553", "Si 0.140 -1.356 0.972", "Si -1.198 -0.177 2.489", "O -1.361 1.211 0.706", "O -2.445 0.793 -0.180", "O 2.346 -1.405 -2.063", "O 0.371 0.320 -3.122", "O 0.430 1.995 -0.983", "H 2.185 -1.173 -1.112", "H 1.561 0.441 0.318", "H 0.571 -2.689 1.488", "H -0.604 -1.603 -0.293", "H -0.601 1.078 3.028", "H -1.147 -1.036 3.753", "H -2.678 -0.189 2.273", "H 0.227 2.913 -1.212", "H -3.076 0.387 0.443", "H 1.676 -0.860 -2.531", "H 0.352 0.949 -2.353", "H -0.496 -0.113 -3.108", "H -0.287 1.713 -0.314", "H 2.388 -0.648 1.248"], "intermediate 2": ["N 0.031 -1.580 0.576", "Si 1.270 -0.422 1.104", "Si 0.717 1.754 1.882", "O 1.327 0.369 -0.586", "O 1.805 -0.533 -1.648", "O -2.419 -0.289 0.603", "O -0.593 -0.945 -3.005", "O -1.165 1.199 -1.403", "H -0.052 -2.421 1.145", "H 0.033 -1.847 -0.408", "H 1.121 -0.893 2.592", "H 2.725 -0.786 1.015", "H -0.626 1.705 2.542", "H 0.679 2.944 0.978", "H 1.675 2.107 2.977", "H 0.982 -0.717 -2.166", "H -2.489 0.206 1.433", "H -1.543 -0.782 0.669", "H -0.547 -0.707 -3.944", "H -0.961 -0.146 -2.552", "H -0.245 1.006 -1.092", "H -1.727 0.778 -0.712"], "saddle 3": ["N 0.280 1.321 1.193", "Si -1.341 0.782 0.743", "Si -2.167 0.166 -1.487", "O -0.896 -0.901 0.466", "O -0.124 -1.623 1.745", "O 2.471 -2.034 0.883", "O 1.772 1.552 -1.140", "O 1.158 -1.145 -1.490", "H 0.834 0.665 1.746", "H 0.332 2.243 1.625", "H -2.307 0.557 1.866", "H -1.807 2.195 0.334", "H -2.221 -1.198 -2.087", "H -3.578 0.668 -1.482", "H -1.429 1.025 -2.464", "H -0.668 -2.427 1.790", "H 1.578 -1.937 1.290", "H 2.283 -1.786 -0.046", "H 2.692 1.707 -0.878", "H 1.258 1.513 -0.276", "H 1.458 -0.207 -1.489", "H 0.419 -1.138 -0.842"], "the products' complex": ["N 0.409 -1.922 -1.907", "Si 1.765 -1.386 -0.968", "Si -0.351 0.178 2.839", "O 1.492 0.105 -0.341", "O -0.454 0.474 1.256", "O -1.415 2.660 0.152", "O -1.930 -1.112 -0.366", "O 0.517 2.281 -1.857", "H 0.250 -1.471 -2.810", "H 0.304 -2.931 -2.021", "H 3.017 -1.244 -1.754", "H 1.942 -2.417 0.086", "H -1.178 -0.996 3.258", "H 1.049 -0.121 3.271", "H -0.815 1.333 3.669", "H 0.716 0.235 0.328", "H -2.315 2.453 -0.140", "H -1.094 1.826 0.617", "H -1.194 -1.433 -0.937", "H -1.460 -0.523 0.281", "H 0.954 1.515 -1.427", "H -0.209 2.496 -1.230"], "saddle 4": ["N 1.626 0.168 -0.037", "Si 0.498 0.682 1.224", "Si 0.496 -0.367 3.325", "O 0.426 -0.359 -3.021", "O 0.784 0.945 -2.503", "O -0.635 -1.145 0.681", "O -1.639 -0.859 -1.506", "O -1.947 1.762 -2.140", "H 2.572 0.533 0.082", "H 1.682 -0.834 -0.220", "H 1.232 1.983 1.549", "H -0.801 1.262 0.799", "H 1.038 -1.754 3.235", "H -0.878 -0.478 3.895", "H 1.321 0.340 4.351", "H 1.129 0.721 -1.572", "H -0.121 -1.966 0.671", "H -1.144 -1.044 -0.400", "H -2.040 0.812 -1.879", "H -2.208 -1.608 -1.732", "H -0.987 1.805 -2.317", "H -0.405 -0.598 -2.484"], "intermediate 3": ["N 0.633 0.738 0.323", "Si -0.958 0.947 1.083", "Si -1.101 3.328 0.310", "O 1.553 -0.514 -2.598", "O 0.264 0.058 -2.281", "O -0.872 -0.795 1.599", "O 1.245 -3.023 -1.698", "O 0.666 -2.837 0.935", "H 1.197 -0.046 0.656", "H 0.381 0.336 -1.308", "H -2.233 0.708 0.319", "H -1.174 1.428 2.492", "H -0.084 4.342 0.782", "H -1.146 3.603 -1.175", "H -2.400 3.934 0.785", "H 0.487 -3.466 -2.108", "H 1.446 -1.461 -2.298", "H -1.699 -1.092 2.004", "H 1.222 1.566 0.255", "H 1.016 -2.955 -0.733", "H 1.469 -2.744 1.469", "H 0.089 -2.055 1.187"], "saddle 5": ["N 0.094 -0.276 2.333", "Si -1.072 0.306 0.912", "Si -0.925 -1.783 -0.188", "O 2.482 -0.350 1.517", "O 2.373 -1.041 0.241", "O -2.084 0.845 -0.570", "O 2.065 0.994 -1.567", "O -0.445 1.279 -2.597", "H -0.184 -1.167 2.755", "H 0.093 0.403 3.102", "H -0.157 1.474 0.713", "H -2.235 0.536 1.830", "H -2.291 -2.318 -0.481", "H -0.244 -1.712 -1.513", "H -0.236 -2.852 0.593", "H 1.391 -0.343 1.900", "H -2.536 1.688 -0.416", "H -1.100 1.103 -1.852", "H 2.232 -0.302 -0.404", "H 2.247 1.837 -1.125", "H -0.614 0.585 -3.252", "H 1.146 1.093 -1.931"], "intermediate 4": ["N -0.745 -2.690 -1.335", "Si 0.706 -1.305 -0.194", "Si -0.095 0.299 -1.711", "O 0.537 1.037 2.820", "O -0.317 1.939 2.036", "O 1.758 -0.352 0.820", "O 1.361 3.399 0.702", "O -2.477 0.603 1.532", "H -0.537 -2.804 -2.331", "H -0.668 -3.618 -0.911", "H -0.157 -1.750 0.921", "H 1.676 -2.290 -0.738", "H -1.534 0.598 -1.455", "H -0.002 -0.191 -3.115", "H 0.645 1.590 -1.639", "H 1.503 2.931 -0.133", "H 1.010 0.525 2.116", "H 2.432 0.181 0.371", "H -1.730 -2.419 -1.264", "H 0.694 2.819 1.211", "H -1.615 1.121 1.708", "H -2.445 0.379 0.591"], "saddle 6": ["N -2.175 0.095 0.334", "Si -0.652 -0.583 -1.062", "Si 0.129 1.655 -1.005", "O 0.906 -1.987 1.360", "O 0.846 -0.600 0.913", "O 0.629 -1.289 -2.032", "O 3.238 -0.220 -0.082", "O -0.448 0.494 2.878", "H -2.666 0.948 0.052", "H -1.782 0.261 1.270", "H -1.758 -0.523 -2.090", "H -0.894 -1.885 -0.361", "H 1.299 1.893 -1.904", "H -0.937 2.596 -1.479", "H 0.530 2.167 0.337", "H 3.165 -0.488 -1.009", "H 0.209 -2.395 0.802", "H 1.052 -0.678 -2.652", "H -2.885 -0.636 0.429", "H 2.309 -0.362 0.291", "H 0.105 0.102 2.121", "H -0.220 1.435 2.890"], "intermediate 5": ["N -0.922 1.589 0.603", "Si 0.815 0.680 -0.021", "Si 2.938 -0.319 -0.643", "O 0.529 -1.275 1.949", "O 0.091 -0.950 0.601", "O -0.073 0.317 -1.514", "O -2.771 -0.100 -1.670", "O -2.529 -1.468 0.786", "H -1.522 0.980 1.166", "H -1.491 1.926 -0.178", "H 1.262 2.077 -0.458", "H 1.324 0.902 1.437", "H 3.323 -1.591 0.064", "H 4.089 0.604 -0.339", "H 3.159 -0.668 -2.093", "H -1.797 0.082 -1.672", "H 0.987 -0.435 2.198", "H 0.337 -0.396 -2.022", "H -0.692 2.402 1.180", "H -2.879 -0.618 -0.845", "H -2.630 -2.431 0.760", "H -1.546 -1.308 0.712"], "saddle 7": ["N 1.330 -0.385 -1.406", "Si 1.030 0.386 0.511", "Si 0.409 -1.859 1.407", "O -1.484 1.297 -0.603", "O -0.710 0.102 0.225", "O 1.098 1.941 -0.314", "O -2.396 0.615 2.323", "O -1.405 -0.118 -2.901", "H 0.511 -0.302 -2.022", "H 1.579 -1.377 -1.377", "H 0.873 1.013 1.910", "H 2.510 0.070 0.683", "H -0.823 -2.030 2.241", "H 0.328 -2.959 0.388", "H 1.518 -2.290 2.329", "H -2.288 -0.103 2.963", "H -0.695 1.884 -0.679", "H 1.189 2.661 0.327", "H 2.108 0.098 -1.862", "H -1.751 0.402 1.603", "H -1.424 0.497 -3.649", "H -1.506 0.457 -2.096"], "intermediate 6": ["N -1.478 -0.987 -2.734", "Si -0.269 -0.697 -0.837", "Si -2.290 -1.221 0.247", "O 0.605 -0.493 0.656", "O 1.998 -0.110 0.355", "O 1.975 2.482 0.224", "O 3.020 -0.158 2.750", "O -0.053 1.739 2.101", "H -0.850 -0.814 -3.523", "H -1.852 -1.932 -2.859", "H -0.086 0.652 -1.429", "H 0.541 -1.777 -1.456", "H -2.206 -1.199 1.733", "H -3.361 -0.264 -0.153", "H -2.762 -2.578 -0.152", "H -2.263 -0.337 -2.839", "H 1.978 1.458 0.225", "H 1.574 2.731 -0.621", "H 2.511 0.502 3.242", "H 2.622 -0.140 1.814", "H 0.571 2.285 1.581", "H 0.076 0.857 1.674"], "saddle 8": ["N -1.720 0.717 1.354", "Si -1.528 -0.384 -0.209", "Si -0.015 -1.831 0.901", "O -1.438 -1.417 -1.758", "O -0.053 -1.673 -2.140", "O 2.196 1.288 -0.218", "O 0.509 1.821 1.744", "O 1.177 0.734 -2.699", "H -0.557 1.288 1.606", "H -2.399 1.469 1.202", "H -0.994 0.803 -0.940", "H -2.993 -0.691 -0.302", "H -0.154 -3.258 0.489", "H 1.423 -1.478 0.722", "H -0.232 -1.814 2.382", "H -2.048 0.210 2.182", "H 1.540 0.967 -1.805", "H 2.604 0.445 0.030", "H 0.872 1.492 2.580", "H 1.543 1.479 0.531", "H 1.956 0.619 -3.264", "H 0.310 -0.784 -2.388"]}, "run_times": ["search by a learned potential (OrbMol-v2) plus a model of solvation, 4 runs (11 to 22 atoms): 54 to 878 s each on 16 vCPUs (AMD EPYC).", "convergence of saddles, with the descents to their ends, by B3LYP-D4 in C-PCM water, in PySCF, 10 runs (22 atoms): 210 to 526 s each on 8 vCPUs (AMD EPYC, Intel Xeon).", "relaxation of the lowest candidates by B3LYP-D4 in C-PCM water, in PySCF, 10 runs (22 atoms): 26 to 395 s each on 8 vCPUs (AMD EPYC, Intel Xeon).", "vibrations by B3LYP-D4 in C-PCM water, in PySCF, 16 runs (22 atoms): 268 to 582 s each on 16 vCPUs (AMD EPYC, Intel Xeon).", "def2-TZVPD single points in PySCF, in four functionals in SMD water, and in ωB97M-V also in C-PCM and a vacuum, 24 runs (3 to 22 atoms): 18 to 575 s each on 4 vCPUs (AMD EPYC, Intel Xeon).", "search by a learned potential (OrbMol-v2) plus a model of solvation, 3 runs (3 to 10 atoms): 10 to 60 s each on 4 vCPUs (AMD EPYC, Intel Xeon).", "relaxation of the lowest candidates by B3LYP-D4 in C-PCM water, in PySCF, 6 runs (3 to 12 atoms): 17 to 172 s each on 4 vCPUs (AMD EPYC).", "vibrations by B3LYP-D4 in C-PCM water, in PySCF, 6 runs (3 to 12 atoms): 7 to 170 s each on 4 vCPUs (AMD EPYC).", "search by a learned potential (OrbMol-v2) plus a model of solvation, with no result as it stopped with an error: 42 s on 16 vCPUs (Intel Xeon)."]}